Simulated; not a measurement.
{"series": "O K edges: oxygen vacancies in amorphous In–Zn oxide (In:Zn = 1:5)", "what_changes": "the site", "about": "These values are gathered from the members' own records, and the series may have further members that aren't given here. A pair of members is compared in the methods that have both. The methods disagree on it if two put it in opposite orders, each by more than any stated margin, and it's otherwise too close to tell if one is within that margin. Signs are counted likewise. A percentage is null where the mean size is within the margin. Agreement between methods doesn't show that they're right.", "quantities": [{"quantity": "the edge of the most changed O within 4 Å at charge 0, in eV", "methods_and_checks": ["Plane-wave PAW DFT in VASP 6.6.1, with the potentials In_d, Ga_d_GW, Zn, O and H, at 450 eV, in a periodic amorphous cell of about 72 metal atoms, made self-consistent at the one k-point (¼, ¼, ¼). Each run begins with a rough one in PBEsol, which in a charged cell gives a BRMIX warning, as it starts from neutral atoms. Every run is a single point at a structure that r²SCAN relaxed in our DFT code, in a cell that a learned potential had quenched. A defect's structure is a minimum from a search about one site. It needn't be the lowest there, nor its charge the stable one. The cell has one defect for about 100 O, and a uniform background cancels any charge. Its O are matched to the perfect film's by the least movement, which also names any vacant site, and a distance from the defect is from the nearest of that site and its H. The O K edge is the absorption of X-rays by one O's 1s electron, in the dipole approximation, as the mean of three polarisations. The cell is made self-consistent, without spin, with a whole 1s electron or half of one taken from that O and from the cell, in the meta-GGA r²SCAN or LAK. With that density held, the empty levels are found at four special k-points. A line's energy is its level, plus the cost in total energy of the whole hole in the same functional, plus one constant for each method, which puts crystalline ZnO's highest peak at 537.6 eV, the median of seven published spectra, which span 1.1 eV. Lines are Gaussians, 1 eV wide at half height, and there are no vibrations or excitations of a second electron. Everything is for 528 to 548 eV. The edge is where the cross-section first reaches 0.25 Mb, the mean energy is weighted by it, and a peak is a maximum that stands out by 3% of the highest. An initial-state shift is the depth of r²SCAN's 1s level with no hole, less the mean in the perfect cell. For that, the levels of the half of the atoms that lie furthest from the defect are aligned with the perfect cell's. The O is the hydroxyl's, or at a vacancy the one within 4 Å whose level the vacancy changes most, up or down. It's compared with the O at the same site of the perfect film. A film's spectrum would be the mean over all its O. In, Ga and Zn count as bonded to O within 2.65, 2.35 and 2.5 Å, and to H within 2.45, 2.2 and 2.25, and H to O within 1.3. At three sites in r²SCAN with a whole hole, a 3×3×3 mesh in place of the four k-points changed the cross-section by 1% on average, and moved the edge and peaks by at most 0.1 eV, though a faint peak can come or go. No larger cell was tried, and no second code has repeated a spectrum. Six measured peaks of crystalline β-Ga₂O₃, In₂O₃ and Mg(OH)₂ were compared with our nearest ones. On the scale that we had fixed beforehand, from the highest peaks of ZnO and MgO, r²SCAN's with a whole hole were 1.0 eV off on average, or 30% of the peaks' spacing, which misses our bar of 15%. That matched different peaks of MgO, so after seeing the spectra we set the scale here on ZnO alone. On it the miss is 0.5 eV (15%) with a whole hole in either functional, which is no fresh test. Half a hole does as well on the oxides, but gives no separate first peak in the hydroxide. The heights weren't checked, and we found no measured spectrum of a film like these or of a defect."], "members": [{"r²SCAN, whole hole": 531.65}, {"member": "cell 1, site 131, O 88 (In3Zn)", "note": "Its form is shallow in r²SCAN, and may ionise in a larger cell.", "r²SCAN, half a hole": 530.89, "LAK, whole hole": 531.23}, {"member": "cell 1, site 141, O 123 (InZn2)", "r²SCAN, whole hole": 530.42, "r²SCAN, half a hole": 530.08, "LAK, whole hole": 530.36}, {"note": "Its form is shallow in r²SCAN, and may ionise in a larger cell.", "r²SCAN, whole hole": 531.65, "r²SCAN, half a hole": 531.48, "LAK, whole hole": 531.61}, {"member": "cell 2, site 79, O 94 (Zn4)", "note": "Its form is shallow in r²SCAN, and may ionise in a larger cell.", "r²SCAN, whole hole": 531.37, "LAK, whole hole": 531.16}, {"note": "Its form is shallow in r²SCAN, and may ionise in a larger cell.", "r²SCAN, whole hole": 531.53, "r²SCAN, half a hole": 531.05, "LAK, whole hole": 531.45}, {"member": "cell 3, site 78, O 137 (Zn4)", "note": "Its form leaves a lasting rearrangement of the film.", "LAK, whole hole": 531.58}, {"r²SCAN, whole hole": 531.11, "r²SCAN, half a hole": 530.78, "LAK, whole hole": 531.03}, {"note": "Its form is shallow in r²SCAN, and may ionise in a larger cell.", "r²SCAN, whole hole": 532.06, "r²SCAN, half a hole": 531.87, "LAK, whole hole": 531.97}, {"member": "cell 4, site 79, O 109 (Zn4)", "note": "Its form is shallow in r²SCAN, and may ionise in a larger cell.", "r²SCAN, half a hole": 531.64}, {"member": "cell 5, site 104, O 114 (In2Zn2)", "note": "Its form is shallow in r²SCAN, and may ionise in a larger cell.", "r²SCAN, half a hole": 531.35, "LAK, whole hole": 531.64}, {"member": "cell 5, site 81, O 136 (Zn5)", "note": "Its form is shallow in r²SCAN, and may ionise in a larger cell.", "r²SCAN, whole hole": 532.01, "r²SCAN, half a hole": 531.66}, {"member": "cell 6, site 103, O 120 (InZn3)", "note": "Its form is shallow in r²SCAN, and may ionise in a larger cell.", "r²SCAN, whole hole": 530.61, "r²SCAN, half a hole": 530.32, "LAK, whole hole": 530.47}, {"member": "cell 6, site 120, O 121 (InZn3)", "note": "Its form is shallow in r²SCAN, and may ionise in a larger cell.", "r²SCAN, whole hole": 531.45, "r²SCAN, half a hole": 531.1, "LAK, whole hole": 531.38}, {"note": "Its form leaves a lasting rearrangement of the film."}, {"note": "Its form leaves a lasting rearrangement of the film."}]}, {"quantity": "the mean energy of the most changed O within 4 Å at charge 0, in eV", "methods_and_checks": ["Plane-wave PAW DFT in VASP 6.6.1, with the potentials In_d, Ga_d_GW, Zn, O and H, at 450 eV, in a periodic amorphous cell of about 72 metal atoms, made self-consistent at the one k-point (¼, ¼, ¼). Each run begins with a rough one in PBEsol, which in a charged cell gives a BRMIX warning, as it starts from neutral atoms. Every run is a single point at a structure that r²SCAN relaxed in our DFT code, in a cell that a learned potential had quenched. A defect's structure is a minimum from a search about one site. It needn't be the lowest there, nor its charge the stable one. The cell has one defect for about 100 O, and a uniform background cancels any charge. Its O are matched to the perfect film's by the least movement, which also names any vacant site, and a distance from the defect is from the nearest of that site and its H. The O K edge is the absorption of X-rays by one O's 1s electron, in the dipole approximation, as the mean of three polarisations. The cell is made self-consistent, without spin, with a whole 1s electron or half of one taken from that O and from the cell, in the meta-GGA r²SCAN or LAK. With that density held, the empty levels are found at four special k-points. A line's energy is its level, plus the cost in total energy of the whole hole in the same functional, plus one constant for each method, which puts crystalline ZnO's highest peak at 537.6 eV, the median of seven published spectra, which span 1.1 eV. Lines are Gaussians, 1 eV wide at half height, and there are no vibrations or excitations of a second electron. Everything is for 528 to 548 eV. The edge is where the cross-section first reaches 0.25 Mb, the mean energy is weighted by it, and a peak is a maximum that stands out by 3% of the highest. An initial-state shift is the depth of r²SCAN's 1s level with no hole, less the mean in the perfect cell. For that, the levels of the half of the atoms that lie furthest from the defect are aligned with the perfect cell's. The O is the hydroxyl's, or at a vacancy the one within 4 Å whose level the vacancy changes most, up or down. It's compared with the O at the same site of the perfect film. A film's spectrum would be the mean over all its O. In, Ga and Zn count as bonded to O within 2.65, 2.35 and 2.5 Å, and to H within 2.45, 2.2 and 2.25, and H to O within 1.3. At three sites in r²SCAN with a whole hole, a 3×3×3 mesh in place of the four k-points changed the cross-section by 1% on average, and moved the edge and peaks by at most 0.1 eV, though a faint peak can come or go. No larger cell was tried, and no second code has repeated a spectrum. Six measured peaks of crystalline β-Ga₂O₃, In₂O₃ and Mg(OH)₂ were compared with our nearest ones. On the scale that we had fixed beforehand, from the highest peaks of ZnO and MgO, r²SCAN's with a whole hole were 1.0 eV off on average, or 30% of the peaks' spacing, which misses our bar of 15%. That matched different peaks of MgO, so after seeing the spectra we set the scale here on ZnO alone. On it the miss is 0.5 eV (15%) with a whole hole in either functional, which is no fresh test. Half a hole does as well on the oxides, but gives no separate first peak in the hydroxide. The heights weren't checked, and we found no measured spectrum of a film like these or of a defect."], "members": [{"r²SCAN, whole hole": 538.3, "r²SCAN, half a hole": 538.36, "LAK, whole hole": 538.24}, {"member": "cell 1, site 131, O 88 (In3Zn)", "note": "Its form is shallow in r²SCAN, and may ionise in a larger cell.", "r²SCAN, whole hole": 538.17, "LAK, whole hole": 538.16}, {"member": "cell 1, site 141, O 123 (InZn2)", "r²SCAN, whole hole": 538.73, "r²SCAN, half a hole": 538.72, "LAK, whole hole": 538.65}, {"note": "Its form is shallow in r²SCAN, and may ionise in a larger cell.", "r²SCAN, whole hole": 538.34, "r²SCAN, half a hole": 538.4, "LAK, whole hole": 538.3}, {"member": "cell 2, site 79, O 94 (Zn4)", "note": "Its form is shallow in r²SCAN, and may ionise in a larger cell.", "r²SCAN, half a hole": 539.04, "LAK, whole hole": 538.84}, {"r²SCAN, whole hole": 538.44, "r²SCAN, half a hole": 538.61, "LAK, whole hole": 538.37}, {"note": "Its form is shallow in r²SCAN, and may ionise in a larger cell.", "r²SCAN, whole hole": 538.52, "r²SCAN, half a hole": 538.61, "LAK, whole hole": 538.47}, {"r²SCAN, half a hole": 538.32, "LAK, whole hole": 538.16}, {"member": "cell 3, site 78, O 137 (Zn4)", "note": "Its form leaves a lasting rearrangement of the film.", "r²SCAN, whole hole": 538.54, "r²SCAN, half a hole": 538.7, "LAK, whole hole": 538.47}, {"r²SCAN, whole hole": 538.46, "LAK, whole hole": 538.42}, {"note": "Its form is shallow in r²SCAN, and may ionise in a larger cell.", "r²SCAN, whole hole": 538.72, "LAK, whole hole": 538.66}, {"r²SCAN, whole hole": 538.65, "LAK, whole hole": 538.54}, {"r²SCAN, whole hole": 538.57, "r²SCAN, half a hole": 538.78, "LAK, whole hole": 538.52}, {"member": "cell 4, site 79, O 109 (Zn4)", "note": "Its form is shallow in r²SCAN, and may ionise in a larger cell.", "r²SCAN, whole hole": 538.69, "LAK, whole hole": 538.65}, {"member": "cell 5, site 104, O 114 (In2Zn2)", "note": "Its form is shallow in r²SCAN, and may ionise in a larger cell.", "r²SCAN, half a hole": 538.51, "LAK, whole hole": 538.47}, {"r²SCAN, whole hole": 538.47, "LAK, whole hole": 538.41}, {"member": "cell 5, site 81, O 136 (Zn5)", "note": "Its form is shallow in r²SCAN, and may ionise in a larger cell.", "r²SCAN, whole hole": 538.23, "r²SCAN, half a hole": 538.36, "LAK, whole hole": 538.17}, {"r²SCAN, whole hole": 538.23, "r²SCAN, half a hole": 538.42, "LAK, whole hole": 538.22}, {"member": "cell 6, site 103, O 120 (InZn3)", "note": "Its form is shallow in r²SCAN, and may ionise in a larger cell.", "r²SCAN, whole hole": 538.23, "r²SCAN, half a hole": 538.21}, {"member": "cell 6, site 120, O 121 (InZn3)", "note": "Its form is shallow in r²SCAN, and may ionise in a larger cell.", "r²SCAN, whole hole": 538.39, "r²SCAN, half a hole": 538.48, "LAK, whole hole": 538.36}, {"note": "Its form leaves a lasting rearrangement of the film.", "r²SCAN, whole hole": 538.63, "r²SCAN, half a hole": 538.86, "LAK, whole hole": 538.56}, {"note": "Its form leaves a lasting rearrangement of the film.", "r²SCAN, whole hole": 538.53, "r²SCAN, half a hole": 538.57, "LAK, whole hole": 538.49}]}, {"quantity": "the change from the perfect film in the edge of the most changed O within 4 Å at charge 0, in eV", "methods_and_checks": ["Plane-wave PAW DFT in VASP 6.6.1, with the potentials In_d, Ga_d_GW, Zn, O and H, at 450 eV, in a periodic amorphous cell of about 72 metal atoms, made self-consistent at the one k-point (¼, ¼, ¼). Each run begins with a rough one in PBEsol, which in a charged cell gives a BRMIX warning, as it starts from neutral atoms. Every run is a single point at a structure that r²SCAN relaxed in our DFT code, in a cell that a learned potential had quenched. A defect's structure is a minimum from a search about one site. It needn't be the lowest there, nor its charge the stable one. The cell has one defect for about 100 O, and a uniform background cancels any charge. Its O are matched to the perfect film's by the least movement, which also names any vacant site, and a distance from the defect is from the nearest of that site and its H. The O K edge is the absorption of X-rays by one O's 1s electron, in the dipole approximation, as the mean of three polarisations. The cell is made self-consistent, without spin, with a whole 1s electron or half of one taken from that O and from the cell, in the meta-GGA r²SCAN or LAK. With that density held, the empty levels are found at four special k-points. A line's energy is its level, plus the cost in total energy of the whole hole in the same functional, plus one constant for each method, which puts crystalline ZnO's highest peak at 537.6 eV, the median of seven published spectra, which span 1.1 eV. Lines are Gaussians, 1 eV wide at half height, and there are no vibrations or excitations of a second electron. Everything is for 528 to 548 eV. The edge is where the cross-section first reaches 0.25 Mb, the mean energy is weighted by it, and a peak is a maximum that stands out by 3% of the highest. An initial-state shift is the depth of r²SCAN's 1s level with no hole, less the mean in the perfect cell. For that, the levels of the half of the atoms that lie furthest from the defect are aligned with the perfect cell's. The O is the hydroxyl's, or at a vacancy the one within 4 Å whose level the vacancy changes most, up or down. It's compared with the O at the same site of the perfect film. A film's spectrum would be the mean over all its O. In, Ga and Zn count as bonded to O within 2.65, 2.35 and 2.5 Å, and to H within 2.45, 2.2 and 2.25, and H to O within 1.3. At three sites in r²SCAN with a whole hole, a 3×3×3 mesh in place of the four k-points changed the cross-section by 1% on average, and moved the edge and peaks by at most 0.1 eV, though a faint peak can come or go. No larger cell was tried, and no second code has repeated a spectrum. Six measured peaks of crystalline β-Ga₂O₃, In₂O₃ and Mg(OH)₂ were compared with our nearest ones. On the scale that we had fixed beforehand, from the highest peaks of ZnO and MgO, r²SCAN's with a whole hole were 1.0 eV off on average, or 30% of the peaks' spacing, which misses our bar of 15%. That matched different peaks of MgO, so after seeing the spectra we set the scale here on ZnO alone. On it the miss is 0.5 eV (15%) with a whole hole in either functional, which is no fresh test. Half a hole does as well on the oxides, but gives no separate first peak in the hydroxide. The heights weren't checked, and we found no measured spectrum of a film like these or of a defect."], "members": [{"r²SCAN, whole hole": 0.03, "r²SCAN, half a hole": 0.01, "LAK, whole hole": 0.04}, {"member": "cell 1, site 131, O 88 (In3Zn)", "note": "Its form is shallow in r²SCAN, and may ionise in a larger cell.", "r²SCAN, whole hole": -0.18, "r²SCAN, half a hole": -0.28, "LAK, whole hole": -0.2}, {"member": "cell 1, site 141, O 123 (InZn2)", "r²SCAN, whole hole": -0.55, "r²SCAN, half a hole": -0.66, "LAK, whole hole": -0.54}, {"note": "Its form is shallow in r²SCAN, and may ionise in a larger cell.", "r²SCAN, whole hole": 0.23, "r²SCAN, half a hole": 0.33, "LAK, whole hole": 0.22}, {"r²SCAN, whole hole": -0.98, "r²SCAN, half a hole": -1.07, "LAK, whole hole": -1.03}, {"r²SCAN, whole hole": 0.07, "r²SCAN, half a hole": 0.05, "LAK, whole hole": 0.04}, {"member": "cell 2, site 79, O 94 (Zn4)", "note": "Its form is shallow in r²SCAN, and may ionise in a larger cell.", "r²SCAN, whole hole": -0.22, "r²SCAN, half a hole": -0.25, "LAK, whole hole": -0.32}, {"r²SCAN, whole hole": -0.17, "r²SCAN, half a hole": -0.34, "LAK, whole hole": -0.16}, {"note": "Its form is shallow in r²SCAN, and may ionise in a larger cell.", "r²SCAN, whole hole": -0.17, "r²SCAN, half a hole": -0.43, "LAK, whole hole": -0.18}, {"r²SCAN, whole hole": -0.7, "r²SCAN, half a hole": -0.81, "LAK, whole hole": -0.76}, {"member": "cell 3, site 78, O 137 (Zn4)", "note": "Its form leaves a lasting rearrangement of the film.", "r²SCAN, half a hole": -0.55, "LAK, whole hole": -0.43}, {"r²SCAN, whole hole": -0.46, "r²SCAN, half a hole": -0.56, "LAK, whole hole": -0.47}, {"note": "Its form is shallow in r²SCAN, and may ionise in a larger cell.", "r²SCAN, whole hole": 0.01, "r²SCAN, half a hole": 0.0, "LAK, whole hole": 0.02}, {"r²SCAN, whole hole": -0.49, "r²SCAN, half a hole": -0.65, "LAK, whole hole": -0.49}, {"r²SCAN, whole hole": -0.41, "r²SCAN, half a hole": -0.57, "LAK, whole hole": -0.41}, {"member": "cell 4, site 79, O 109 (Zn4)", "note": "Its form is shallow in r²SCAN, and may ionise in a larger cell.", "r²SCAN, whole hole": -0.06, "r²SCAN, half a hole": -0.32, "LAK, whole hole": -0.05}, {"member": "cell 5, site 104, O 114 (In2Zn2)", "note": "Its form is shallow in r²SCAN, and may ionise in a larger cell.", "r²SCAN, whole hole": -0.15, "r²SCAN, half a hole": -0.33, "LAK, whole hole": -0.15}, {"r²SCAN, whole hole": -0.06, "LAK, whole hole": -0.07}, {"member": "cell 5, site 81, O 136 (Zn5)", "note": "Its form is shallow in r²SCAN, and may ionise in a larger cell.", "r²SCAN, whole hole": -0.33, "r²SCAN, half a hole": -0.58, "LAK, whole hole": -0.35}, {"r²SCAN, whole hole": -0.31, "LAK, whole hole": -0.32}, {"member": "cell 6, site 103, O 120 (InZn3)", "note": "Its form is shallow in r²SCAN, and may ionise in a larger cell.", "r²SCAN, whole hole": -0.72, "r²SCAN, half a hole": -0.72, "LAK, whole hole": -0.83}, {"member": "cell 6, site 120, O 121 (InZn3)", "note": "Its form is shallow in r²SCAN, and may ionise in a larger cell.", "r²SCAN, whole hole": -0.07, "r²SCAN, half a hole": -0.18, "LAK, whole hole": -0.08}, {"note": "Its form leaves a lasting rearrangement of the film.", "r²SCAN, whole hole": 0.48, "r²SCAN, half a hole": 0.35, "LAK, whole hole": 0.45}, {"note": "Its form leaves a lasting rearrangement of the film.", "r²SCAN, whole hole": -0.1, "r²SCAN, half a hole": -0.19, "LAK, whole hole": -0.14}]}, {"quantity": "the change from the perfect film in the mean energy of the most changed O within 4 Å at charge 0, in eV", "methods_and_checks": ["Plane-wave PAW DFT in VASP 6.6.1, with the potentials In_d, Ga_d_GW, Zn, O and H, at 450 eV, in a periodic amorphous cell of about 72 metal atoms, made self-consistent at the one k-point (¼, ¼, ¼). Each run begins with a rough one in PBEsol, which in a charged cell gives a BRMIX warning, as it starts from neutral atoms. Every run is a single point at a structure that r²SCAN relaxed in our DFT code, in a cell that a learned potential had quenched. A defect's structure is a minimum from a search about one site. It needn't be the lowest there, nor its charge the stable one. The cell has one defect for about 100 O, and a uniform background cancels any charge. Its O are matched to the perfect film's by the least movement, which also names any vacant site, and a distance from the defect is from the nearest of that site and its H. The O K edge is the absorption of X-rays by one O's 1s electron, in the dipole approximation, as the mean of three polarisations. The cell is made self-consistent, without spin, with a whole 1s electron or half of one taken from that O and from the cell, in the meta-GGA r²SCAN or LAK. With that density held, the empty levels are found at four special k-points. A line's energy is its level, plus the cost in total energy of the whole hole in the same functional, plus one constant for each method, which puts crystalline ZnO's highest peak at 537.6 eV, the median of seven published spectra, which span 1.1 eV. Lines are Gaussians, 1 eV wide at half height, and there are no vibrations or excitations of a second electron. Everything is for 528 to 548 eV. The edge is where the cross-section first reaches 0.25 Mb, the mean energy is weighted by it, and a peak is a maximum that stands out by 3% of the highest. An initial-state shift is the depth of r²SCAN's 1s level with no hole, less the mean in the perfect cell. For that, the levels of the half of the atoms that lie furthest from the defect are aligned with the perfect cell's. The O is the hydroxyl's, or at a vacancy the one within 4 Å whose level the vacancy changes most, up or down. It's compared with the O at the same site of the perfect film. A film's spectrum would be the mean over all its O. In, Ga and Zn count as bonded to O within 2.65, 2.35 and 2.5 Å, and to H within 2.45, 2.2 and 2.25, and H to O within 1.3. At three sites in r²SCAN with a whole hole, a 3×3×3 mesh in place of the four k-points changed the cross-section by 1% on average, and moved the edge and peaks by at most 0.1 eV, though a faint peak can come or go. No larger cell was tried, and no second code has repeated a spectrum. Six measured peaks of crystalline β-Ga₂O₃, In₂O₃ and Mg(OH)₂ were compared with our nearest ones. On the scale that we had fixed beforehand, from the highest peaks of ZnO and MgO, r²SCAN's with a whole hole were 1.0 eV off on average, or 30% of the peaks' spacing, which misses our bar of 15%. That matched different peaks of MgO, so after seeing the spectra we set the scale here on ZnO alone. On it the miss is 0.5 eV (15%) with a whole hole in either functional, which is no fresh test. Half a hole does as well on the oxides, but gives no separate first peak in the hydroxide. The heights weren't checked, and we found no measured spectrum of a film like these or of a defect."], "members": [{"r²SCAN, whole hole": -0.25, "r²SCAN, half a hole": -0.33, "LAK, whole hole": -0.24}, {"member": "cell 1, site 131, O 88 (In3Zn)", "note": "Its form is shallow in r²SCAN, and may ionise in a larger cell.", "r²SCAN, whole hole": 0.03, "r²SCAN, half a hole": -0.13, "LAK, whole hole": 0.03}, {"member": "cell 1, site 141, O 123 (InZn2)", "r²SCAN, whole hole": 0.15, "r²SCAN, half a hole": 0.06, "LAK, whole hole": 0.15}, {"note": "Its form is shallow in r²SCAN, and may ionise in a larger cell.", "r²SCAN, whole hole": 0.01, "r²SCAN, half a hole": -0.07, "LAK, whole hole": 0.02}, {"r²SCAN, half a hole": -0.53}, {"r²SCAN, whole hole": 0.34, "r²SCAN, half a hole": 0.35, "LAK, whole hole": 0.34}, {"member": "cell 2, site 79, O 94 (Zn4)", "note": "Its form is shallow in r²SCAN, and may ionise in a larger cell.", "r²SCAN, whole hole": 0.3, "r²SCAN, half a hole": 0.26, "LAK, whole hole": 0.27}, {"r²SCAN, whole hole": -0.1, "r²SCAN, half a hole": -0.23, "LAK, whole hole": -0.1}, {"note": "Its form is shallow in r²SCAN, and may ionise in a larger cell.", "r²SCAN, whole hole": 0.13, "r²SCAN, half a hole": 0.03}, {"r²SCAN, whole hole": -0.29, "r²SCAN, half a hole": -0.43, "LAK, whole hole": -0.3}, {"member": "cell 3, site 78, O 137 (Zn4)", "note": "Its form leaves a lasting rearrangement of the film.", "r²SCAN, whole hole": 0.17, "r²SCAN, half a hole": 0.11, "LAK, whole hole": 0.16}, {"r²SCAN, whole hole": 0.17, "r²SCAN, half a hole": 0.16, "LAK, whole hole": 0.18}, {"note": "Its form is shallow in r²SCAN, and may ionise in a larger cell.", "r²SCAN, whole hole": -0.17, "r²SCAN, half a hole": -0.24, "LAK, whole hole": -0.18}, {"r²SCAN, whole hole": -0.17, "r²SCAN, half a hole": -0.16, "LAK, whole hole": -0.21}, {"r²SCAN, whole hole": -0.16, "r²SCAN, half a hole": -0.29, "LAK, whole hole": -0.17}, {"member": "cell 4, site 79, O 109 (Zn4)", "note": "Its form is shallow in r²SCAN, and may ionise in a larger cell.", "r²SCAN, whole hole": 0.14, "r²SCAN, half a hole": 0.06, "LAK, whole hole": 0.16}, {"member": "cell 5, site 104, O 114 (In2Zn2)", "note": "Its form is shallow in r²SCAN, and may ionise in a larger cell.", "r²SCAN, whole hole": -0.21, "r²SCAN, half a hole": -0.3, "LAK, whole hole": -0.21}, {"r²SCAN, whole hole": 0.24, "r²SCAN, half a hole": 0.26, "LAK, whole hole": 0.23}, {"member": "cell 5, site 81, O 136 (Zn5)", "note": "Its form is shallow in r²SCAN, and may ionise in a larger cell.", "r²SCAN, whole hole": -0.06, "r²SCAN, half a hole": -0.19, "LAK, whole hole": -0.07}, {"r²SCAN, whole hole": -0.23, "r²SCAN, half a hole": -0.33, "LAK, whole hole": -0.24}, {"member": "cell 6, site 103, O 120 (InZn3)", "note": "Its form is shallow in r²SCAN, and may ionise in a larger cell.", "r²SCAN, whole hole": -0.54, "r²SCAN, half a hole": -0.65, "LAK, whole hole": -0.54}, {"member": "cell 6, site 120, O 121 (InZn3)", "note": "Its form is shallow in r²SCAN, and may ionise in a larger cell.", "r²SCAN, whole hole": 0.11, "r²SCAN, half a hole": 0.05, "LAK, whole hole": 0.11}, {"note": "Its form leaves a lasting rearrangement of the film.", "r²SCAN, whole hole": -0.13, "r²SCAN, half a hole": -0.05, "LAK, whole hole": -0.13}, {"note": "Its form leaves a lasting rearrangement of the film.", "r²SCAN, whole hole": -0.17, "r²SCAN, half a hole": -0.28, "LAK, whole hole": -0.17}]}, {"quantity": "the edge of the most changed O within 4 Å at charge +2, in eV", "methods_and_checks": ["Plane-wave PAW DFT in VASP 6.6.1, with the potentials In_d, Ga_d_GW, Zn, O and H, at 450 eV, in a periodic amorphous cell of about 72 metal atoms, made self-consistent at the one k-point (¼, ¼, ¼). Each run begins with a rough one in PBEsol, which in a charged cell gives a BRMIX warning, as it starts from neutral atoms. Every run is a single point at a structure that r²SCAN relaxed in our DFT code, in a cell that a learned potential had quenched. A defect's structure is a minimum from a search about one site. It needn't be the lowest there, nor its charge the stable one. The cell has one defect for about 100 O, and a uniform background cancels any charge. Its O are matched to the perfect film's by the least movement, which also names any vacant site, and a distance from the defect is from the nearest of that site and its H. The O K edge is the absorption of X-rays by one O's 1s electron, in the dipole approximation, as the mean of three polarisations. The cell is made self-consistent, without spin, with a whole 1s electron or half of one taken from that O and from the cell, in the meta-GGA r²SCAN or LAK. With that density held, the empty levels are found at four special k-points. A line's energy is its level, plus the cost in total energy of the whole hole in the same functional, plus one constant for each method, which puts crystalline ZnO's highest peak at 537.6 eV, the median of seven published spectra, which span 1.1 eV. Lines are Gaussians, 1 eV wide at half height, and there are no vibrations or excitations of a second electron. Everything is for 528 to 548 eV. The edge is where the cross-section first reaches 0.25 Mb, the mean energy is weighted by it, and a peak is a maximum that stands out by 3% of the highest. An initial-state shift is the depth of r²SCAN's 1s level with no hole, less the mean in the perfect cell. For that, the levels of the half of the atoms that lie furthest from the defect are aligned with the perfect cell's. The O is the hydroxyl's, or at a vacancy the one within 4 Å whose level the vacancy changes most, up or down. It's compared with the O at the same site of the perfect film. A film's spectrum would be the mean over all its O. The initial-state shifts aren't corrected for the charged defect's periodic images or background. In, Ga and Zn count as bonded to O within 2.65, 2.35 and 2.5 Å, and to H within 2.45, 2.2 and 2.25, and H to O within 1.3. At three sites in r²SCAN with a whole hole, a 3×3×3 mesh in place of the four k-points changed the cross-section by 1% on average, and moved the edge and peaks by at most 0.1 eV, though a faint peak can come or go. No larger cell was tried, and no second code has repeated a spectrum. Six measured peaks of crystalline β-Ga₂O₃, In₂O₃ and Mg(OH)₂ were compared with our nearest ones. On the scale that we had fixed beforehand, from the highest peaks of ZnO and MgO, r²SCAN's with a whole hole were 1.0 eV off on average, or 30% of the peaks' spacing, which misses our bar of 15%. That matched different peaks of MgO, so after seeing the spectra we set the scale here on ZnO alone. On it the miss is 0.5 eV (15%) with a whole hole in either functional, which is no fresh test. Half a hole does as well on the oxides, but gives no separate first peak in the hydroxide. The heights weren't checked, and we found no measured spectrum of a film like these or of a defect."], "members": [{"note": "Its form leaves a lasting rearrangement of the film.", "r²SCAN, whole hole": 532.01, "LAK, whole hole": 531.86}, {"member": "cell 1, site 131, O 146 (Zn4)", "r²SCAN, half a hole": 531.61, "LAK, whole hole": 531.62}, {"member": "cell 1, site 141, O 132 (In2Zn2)", "note": "Its form leaves a lasting rearrangement of the film.", "r²SCAN, whole hole": 531.59, "LAK, whole hole": 531.56}, {"r²SCAN, whole hole": 532.29, "r²SCAN, half a hole": 532.09, "LAK, whole hole": 532.2}, {"r²SCAN, half a hole": 531.37}, {"note": "Its form leaves a lasting rearrangement of the film.", "r²SCAN, whole hole": 531.8}, {"member": "cell 2, site 79, O 73 (Zn4)", "r²SCAN, half a hole": 531.86, "LAK, whole hole": 532.0}, {"r²SCAN, whole hole": 530.27, "r²SCAN, half a hole": 529.83, "LAK, whole hole": 530.14}, {"note": "Its form lies over another that a wider search found at its site.", "r²SCAN, whole hole": 531.84, "LAK, whole hole": 531.77}, {"member": "cell 3, site 78, O 82 (In2Zn2)", "r²SCAN, whole hole": 531.24, "r²SCAN, half a hole": 530.77, "LAK, whole hole": 531.39}, {"member": "cell 3, site 88, O 126 (Zn4)", "note": "Its form leaves a lasting rearrangement of the film. Its form lies over another that a wider search found at its site.", "r²SCAN, whole hole": 531.63, "r²SCAN, half a hole": 531.41, "LAK, whole hole": 531.52}, {"member": "cell 3, site 88, from a later search, O 126 (Zn4)", "LAK, whole hole": 531.85}, {"r²SCAN, whole hole": 531.82, "r²SCAN, half a hole": 531.58}, {"r²SCAN, whole hole": 532.0}, {"r²SCAN, whole hole": 531.73, "LAK, whole hole": 531.61}, {"member": "cell 4, site 79, O 109 (Zn4)", "note": "Its form leaves a lasting rearrangement of the film.", "r²SCAN, whole hole": 531.93, "r²SCAN, half a hole": 531.71}, {"member": "cell 5, site 104, O 114 (In2Zn2)", "r²SCAN, half a hole": 531.6}, {"r²SCAN, whole hole": 531.29, "r²SCAN, half a hole": 531.11, "LAK, whole hole": 531.22}, {"member": "cell 5, site 81, O 74 (Zn5)", "note": "Its form leaves a lasting rearrangement of the film.", "r²SCAN, whole hole": 532.21, "r²SCAN, half a hole": 532.04, "LAK, whole hole": 532.11}, {"member": "cell 5, site 98, O 100 (InZn3)", "note": "Its form leaves a lasting rearrangement of the film.", "r²SCAN, whole hole": 531.32, "r²SCAN, half a hole": 531.06, "LAK, whole hole": 531.21}, {"member": "cell 6, site 103, O 127 (InZn3)"}, {"note": "Its form leaves a lasting rearrangement of the film.", "r²SCAN, whole hole": 532.1, "r²SCAN, half a hole": 531.87, "LAK, whole hole": 531.97}, {"note": "Its form relaxes to another structure in HSE06."}, {"note": "Its form leaves a lasting rearrangement of the film.", "r²SCAN, whole hole": 531.8, "r²SCAN, half a hole": 531.59, "LAK, whole hole": 531.74}]}, {"quantity": "the mean energy of the most changed O within 4 Å at charge +2, in eV", "methods_and_checks": ["Plane-wave PAW DFT in VASP 6.6.1, with the potentials In_d, Ga_d_GW, Zn, O and H, at 450 eV, in a periodic amorphous cell of about 72 metal atoms, made self-consistent at the one k-point (¼, ¼, ¼). Each run begins with a rough one in PBEsol, which in a charged cell gives a BRMIX warning, as it starts from neutral atoms. Every run is a single point at a structure that r²SCAN relaxed in our DFT code, in a cell that a learned potential had quenched. A defect's structure is a minimum from a search about one site. It needn't be the lowest there, nor its charge the stable one. The cell has one defect for about 100 O, and a uniform background cancels any charge. Its O are matched to the perfect film's by the least movement, which also names any vacant site, and a distance from the defect is from the nearest of that site and its H. The O K edge is the absorption of X-rays by one O's 1s electron, in the dipole approximation, as the mean of three polarisations. The cell is made self-consistent, without spin, with a whole 1s electron or half of one taken from that O and from the cell, in the meta-GGA r²SCAN or LAK. With that density held, the empty levels are found at four special k-points. A line's energy is its level, plus the cost in total energy of the whole hole in the same functional, plus one constant for each method, which puts crystalline ZnO's highest peak at 537.6 eV, the median of seven published spectra, which span 1.1 eV. Lines are Gaussians, 1 eV wide at half height, and there are no vibrations or excitations of a second electron. Everything is for 528 to 548 eV. The edge is where the cross-section first reaches 0.25 Mb, the mean energy is weighted by it, and a peak is a maximum that stands out by 3% of the highest. An initial-state shift is the depth of r²SCAN's 1s level with no hole, less the mean in the perfect cell. For that, the levels of the half of the atoms that lie furthest from the defect are aligned with the perfect cell's. The O is the hydroxyl's, or at a vacancy the one within 4 Å whose level the vacancy changes most, up or down. It's compared with the O at the same site of the perfect film. A film's spectrum would be the mean over all its O. The initial-state shifts aren't corrected for the charged defect's periodic images or background. In, Ga and Zn count as bonded to O within 2.65, 2.35 and 2.5 Å, and to H within 2.45, 2.2 and 2.25, and H to O within 1.3. At three sites in r²SCAN with a whole hole, a 3×3×3 mesh in place of the four k-points changed the cross-section by 1% on average, and moved the edge and peaks by at most 0.1 eV, though a faint peak can come or go. No larger cell was tried, and no second code has repeated a spectrum. Six measured peaks of crystalline β-Ga₂O₃, In₂O₃ and Mg(OH)₂ were compared with our nearest ones. On the scale that we had fixed beforehand, from the highest peaks of ZnO and MgO, r²SCAN's with a whole hole were 1.0 eV off on average, or 30% of the peaks' spacing, which misses our bar of 15%. That matched different peaks of MgO, so after seeing the spectra we set the scale here on ZnO alone. On it the miss is 0.5 eV (15%) with a whole hole in either functional, which is no fresh test. Half a hole does as well on the oxides, but gives no separate first peak in the hydroxide. The heights weren't checked, and we found no measured spectrum of a film like these or of a defect."], "members": [{"note": "Its form leaves a lasting rearrangement of the film.", "r²SCAN, whole hole": 538.7, "LAK, whole hole": 538.63}, {"member": "cell 1, site 131, O 146 (Zn4)", "r²SCAN, whole hole": 538.95, "r²SCAN, half a hole": 539.14, "LAK, whole hole": 538.88}, {"member": "cell 1, site 141, O 132 (In2Zn2)", "note": "Its form leaves a lasting rearrangement of the film.", "r²SCAN, whole hole": 538.41, "r²SCAN, half a hole": 538.57, "LAK, whole hole": 538.4}, {"r²SCAN, whole hole": 538.87, "r²SCAN, half a hole": 539.15, "LAK, whole hole": 538.81}, {"r²SCAN, whole hole": 538.3, "r²SCAN, half a hole": 538.48, "LAK, whole hole": 538.25}, {"note": "Its form leaves a lasting rearrangement of the film.", "r²SCAN, whole hole": 538.52, "LAK, whole hole": 538.46}, {"member": "cell 2, site 79, O 73 (Zn4)", "r²SCAN, whole hole": 538.23, "r²SCAN, half a hole": 538.38, "LAK, whole hole": 538.17}, {"r²SCAN, whole hole": 538.71, "r²SCAN, half a hole": 538.77, "LAK, whole hole": 538.67}, {"note": "Its form lies over another that a wider search found at its site.", "r²SCAN, whole hole": 538.19, "r²SCAN, half a hole": 538.31, "LAK, whole hole": 538.16}, {"member": "cell 3, site 78, O 82 (In2Zn2)", "r²SCAN, whole hole": 538.11, "r²SCAN, half a hole": 538.16, "LAK, whole hole": 538.07}, {"member": "cell 3, site 88, O 126 (Zn4)", "note": "Its form leaves a lasting rearrangement of the film. Its form lies over another that a wider search found at its site.", "r²SCAN, whole hole": 538.36, "r²SCAN, half a hole": 538.43, "LAK, whole hole": 538.29}, {"member": "cell 3, site 88, from a later search, O 126 (Zn4)", "r²SCAN, whole hole": 538.44, "r²SCAN, half a hole": 538.57, "LAK, whole hole": 538.37}, {"r²SCAN, whole hole": 538.56, "r²SCAN, half a hole": 538.71, "LAK, whole hole": 538.51}, {"r²SCAN, whole hole": 538.6, "r²SCAN, half a hole": 538.72, "LAK, whole hole": 538.53}, {"r²SCAN, whole hole": 538.54}, {"member": "cell 4, site 79, O 109 (Zn4)", "note": "Its form leaves a lasting rearrangement of the film.", "r²SCAN, whole hole": 538.74, "r²SCAN, half a hole": 539.04, "LAK, whole hole": 538.67}, {"member": "cell 5, site 104, O 114 (In2Zn2)", "r²SCAN, whole hole": 538.4, "r²SCAN, half a hole": 538.49, "LAK, whole hole": 538.37}, {"r²SCAN, whole hole": 538.21, "r²SCAN, half a hole": 538.24, "LAK, whole hole": 538.13}, {"member": "cell 5, site 81, O 74 (Zn5)", "note": "Its form leaves a lasting rearrangement of the film.", "r²SCAN, whole hole": 538.42, "r²SCAN, half a hole": 538.62, "LAK, whole hole": 538.35}, {"member": "cell 5, site 98, O 100 (InZn3)", "note": "Its form leaves a lasting rearrangement of the film.", "r²SCAN, whole hole": 538.29, "r²SCAN, half a hole": 538.4, "LAK, whole hole": 538.23}, {"member": "cell 6, site 103, O 127 (InZn3)", "r²SCAN, half a hole": 538.9, "LAK, whole hole": 538.65}, {"note": "Its form leaves a lasting rearrangement of the film.", "r²SCAN, whole hole": 538.63, "r²SCAN, half a hole": 538.73}, {"note": "Its form relaxes to another structure in HSE06."}, {"note": "Its form leaves a lasting rearrangement of the film.", "r²SCAN, whole hole": 538.34, "r²SCAN, half a hole": 538.39, "LAK, whole hole": 538.28}]}, {"quantity": "the change from the perfect film in the edge of the most changed O within 4 Å at charge +2, in eV", "methods_and_checks": ["Plane-wave PAW DFT in VASP 6.6.1, with the potentials In_d, Ga_d_GW, Zn, O and H, at 450 eV, in a periodic amorphous cell of about 72 metal atoms, made self-consistent at the one k-point (¼, ¼, ¼). Each run begins with a rough one in PBEsol, which in a charged cell gives a BRMIX warning, as it starts from neutral atoms. Every run is a single point at a structure that r²SCAN relaxed in our DFT code, in a cell that a learned potential had quenched. A defect's structure is a minimum from a search about one site. It needn't be the lowest there, nor its charge the stable one. The cell has one defect for about 100 O, and a uniform background cancels any charge. Its O are matched to the perfect film's by the least movement, which also names any vacant site, and a distance from the defect is from the nearest of that site and its H. The O K edge is the absorption of X-rays by one O's 1s electron, in the dipole approximation, as the mean of three polarisations. The cell is made self-consistent, without spin, with a whole 1s electron or half of one taken from that O and from the cell, in the meta-GGA r²SCAN or LAK. With that density held, the empty levels are found at four special k-points. A line's energy is its level, plus the cost in total energy of the whole hole in the same functional, plus one constant for each method, which puts crystalline ZnO's highest peak at 537.6 eV, the median of seven published spectra, which span 1.1 eV. Lines are Gaussians, 1 eV wide at half height, and there are no vibrations or excitations of a second electron. Everything is for 528 to 548 eV. The edge is where the cross-section first reaches 0.25 Mb, the mean energy is weighted by it, and a peak is a maximum that stands out by 3% of the highest. An initial-state shift is the depth of r²SCAN's 1s level with no hole, less the mean in the perfect cell. For that, the levels of the half of the atoms that lie furthest from the defect are aligned with the perfect cell's. The O is the hydroxyl's, or at a vacancy the one within 4 Å whose level the vacancy changes most, up or down. It's compared with the O at the same site of the perfect film. A film's spectrum would be the mean over all its O. The initial-state shifts aren't corrected for the charged defect's periodic images or background. In, Ga and Zn count as bonded to O within 2.65, 2.35 and 2.5 Å, and to H within 2.45, 2.2 and 2.25, and H to O within 1.3. At three sites in r²SCAN with a whole hole, a 3×3×3 mesh in place of the four k-points changed the cross-section by 1% on average, and moved the edge and peaks by at most 0.1 eV, though a faint peak can come or go. No larger cell was tried, and no second code has repeated a spectrum. Six measured peaks of crystalline β-Ga₂O₃, In₂O₃ and Mg(OH)₂ were compared with our nearest ones. On the scale that we had fixed beforehand, from the highest peaks of ZnO and MgO, r²SCAN's with a whole hole were 1.0 eV off on average, or 30% of the peaks' spacing, which misses our bar of 15%. That matched different peaks of MgO, so after seeing the spectra we set the scale here on ZnO alone. On it the miss is 0.5 eV (15%) with a whole hole in either functional, which is no fresh test. Half a hole does as well on the oxides, but gives no separate first peak in the hydroxide. The heights weren't checked, and we found no measured spectrum of a film like these or of a defect."], "members": [{"note": "Its form leaves a lasting rearrangement of the film.", "r²SCAN, whole hole": -0.08, "r²SCAN, half a hole": -0.27, "LAK, whole hole": -0.18}, {"member": "cell 1, site 131, O 146 (Zn4)", "r²SCAN, whole hole": 0.21, "r²SCAN, half a hole": 0.15, "LAK, whole hole": 0.09}, {"member": "cell 1, site 141, O 132 (In2Zn2)", "note": "Its form leaves a lasting rearrangement of the film.", "r²SCAN, whole hole": -0.1, "r²SCAN, half a hole": 0.01, "LAK, whole hole": -0.08}, {"r²SCAN, whole hole": -0.28, "r²SCAN, half a hole": -0.35, "LAK, whole hole": -0.31}, {"r²SCAN, whole hole": -0.49, "r²SCAN, half a hole": -0.7, "LAK, whole hole": -0.51}, {"note": "Its form leaves a lasting rearrangement of the film.", "r²SCAN, whole hole": -0.05, "r²SCAN, half a hole": -0.02, "LAK, whole hole": -0.07}, {"member": "cell 2, site 79, O 73 (Zn4)", "r²SCAN, whole hole": 0.2, "r²SCAN, half a hole": 0.17, "LAK, whole hole": 0.17}, {"r²SCAN, whole hole": -1.79, "r²SCAN, half a hole": -2.14, "LAK, whole hole": -1.86}, {"note": "Its form lies over another that a wider search found at its site.", "r²SCAN, whole hole": -0.22, "r²SCAN, half a hole": -0.46, "LAK, whole hole": -0.23}, {"member": "cell 3, site 78, O 82 (In2Zn2)", "r²SCAN, whole hole": -0.35, "r²SCAN, half a hole": -0.54, "LAK, whole hole": -0.18}, {"member": "cell 3, site 88, O 126 (Zn4)", "note": "Its form leaves a lasting rearrangement of the film. Its form lies over another that a wider search found at its site.", "r²SCAN, whole hole": 0.15, "r²SCAN, half a hole": 0.15, "LAK, whole hole": 0.15}, {"member": "cell 3, site 88, from a later search, O 126 (Zn4)", "r²SCAN, whole hole": 0.48, "r²SCAN, half a hole": 0.5, "LAK, whole hole": 0.48}, {"r²SCAN, whole hole": -0.24, "r²SCAN, half a hole": -0.33, "LAK, whole hole": -0.27}, {"r²SCAN, whole hole": 0.27, "r²SCAN, half a hole": 0.2, "LAK, whole hole": 0.22}, {"r²SCAN, whole hole": -0.57, "r²SCAN, half a hole": -0.62, "LAK, whole hole": -0.63}, {"member": "cell 4, site 79, O 109 (Zn4)", "note": "Its form leaves a lasting rearrangement of the film.", "r²SCAN, whole hole": -0.1, "r²SCAN, half a hole": -0.24, "LAK, whole hole": -0.15}, {"member": "cell 5, site 104, O 114 (In2Zn2)", "r²SCAN, whole hole": 0.04, "r²SCAN, half a hole": -0.08, "LAK, whole hole": 0.0}, {"r²SCAN, whole hole": -0.02, "r²SCAN, half a hole": 0.02, "LAK, whole hole": -0.02}, {"member": "cell 5, site 81, O 74 (Zn5)", "note": "Its form leaves a lasting rearrangement of the film.", "r²SCAN, whole hole": -0.18, "r²SCAN, half a hole": -0.24, "LAK, whole hole": -0.16}, {"member": "cell 5, site 98, O 100 (InZn3)", "note": "Its form leaves a lasting rearrangement of the film.", "r²SCAN, whole hole": -0.4, "r²SCAN, half a hole": -0.42, "LAK, whole hole": -0.45}, {"member": "cell 6, site 103, O 127 (InZn3)", "r²SCAN, whole hole": -0.19, "r²SCAN, half a hole": -0.2, "LAK, whole hole": -0.23}, {"note": "Its form leaves a lasting rearrangement of the film.", "r²SCAN, whole hole": 0.26, "r²SCAN, half a hole": 0.17, "LAK, whole hole": 0.24}, {"note": "Its form relaxes to another structure in HSE06.", "r²SCAN, half a hole": 0.3}, {"note": "Its form leaves a lasting rearrangement of the film.", "r²SCAN, whole hole": 0.18, "r²SCAN, half a hole": 0.21, "LAK, whole hole": 0.17}]}, {"quantity": "the change from the perfect film in the mean energy of the most changed O within 4 Å at charge +2, in eV", "methods_and_checks": ["Plane-wave PAW DFT in VASP 6.6.1, with the potentials In_d, Ga_d_GW, Zn, O and H, at 450 eV, in a periodic amorphous cell of about 72 metal atoms, made self-consistent at the one k-point (¼, ¼, ¼). Each run begins with a rough one in PBEsol, which in a charged cell gives a BRMIX warning, as it starts from neutral atoms. Every run is a single point at a structure that r²SCAN relaxed in our DFT code, in a cell that a learned potential had quenched. A defect's structure is a minimum from a search about one site. It needn't be the lowest there, nor its charge the stable one. The cell has one defect for about 100 O, and a uniform background cancels any charge. Its O are matched to the perfect film's by the least movement, which also names any vacant site, and a distance from the defect is from the nearest of that site and its H. The O K edge is the absorption of X-rays by one O's 1s electron, in the dipole approximation, as the mean of three polarisations. The cell is made self-consistent, without spin, with a whole 1s electron or half of one taken from that O and from the cell, in the meta-GGA r²SCAN or LAK. With that density held, the empty levels are found at four special k-points. A line's energy is its level, plus the cost in total energy of the whole hole in the same functional, plus one constant for each method, which puts crystalline ZnO's highest peak at 537.6 eV, the median of seven published spectra, which span 1.1 eV. Lines are Gaussians, 1 eV wide at half height, and there are no vibrations or excitations of a second electron. Everything is for 528 to 548 eV. The edge is where the cross-section first reaches 0.25 Mb, the mean energy is weighted by it, and a peak is a maximum that stands out by 3% of the highest. An initial-state shift is the depth of r²SCAN's 1s level with no hole, less the mean in the perfect cell. For that, the levels of the half of the atoms that lie furthest from the defect are aligned with the perfect cell's. The O is the hydroxyl's, or at a vacancy the one within 4 Å whose level the vacancy changes most, up or down. It's compared with the O at the same site of the perfect film. A film's spectrum would be the mean over all its O. The initial-state shifts aren't corrected for the charged defect's periodic images or background. In, Ga and Zn count as bonded to O within 2.65, 2.35 and 2.5 Å, and to H within 2.45, 2.2 and 2.25, and H to O within 1.3. At three sites in r²SCAN with a whole hole, a 3×3×3 mesh in place of the four k-points changed the cross-section by 1% on average, and moved the edge and peaks by at most 0.1 eV, though a faint peak can come or go. No larger cell was tried, and no second code has repeated a spectrum. Six measured peaks of crystalline β-Ga₂O₃, In₂O₃ and Mg(OH)₂ were compared with our nearest ones. On the scale that we had fixed beforehand, from the highest peaks of ZnO and MgO, r²SCAN's with a whole hole were 1.0 eV off on average, or 30% of the peaks' spacing, which misses our bar of 15%. That matched different peaks of MgO, so after seeing the spectra we set the scale here on ZnO alone. On it the miss is 0.5 eV (15%) with a whole hole in either functional, which is no fresh test. Half a hole does as well on the oxides, but gives no separate first peak in the hydroxide. The heights weren't checked, and we found no measured spectrum of a film like these or of a defect."], "members": [{"note": "Its form leaves a lasting rearrangement of the film.", "r²SCAN, whole hole": 0.16, "r²SCAN, half a hole": 0.17, "LAK, whole hole": 0.14}, {"member": "cell 1, site 131, O 146 (Zn4)", "r²SCAN, whole hole": 0.11, "r²SCAN, half a hole": 0.15, "LAK, whole hole": 0.1}, {"member": "cell 1, site 141, O 132 (In2Zn2)", "note": "Its form leaves a lasting rearrangement of the film.", "r²SCAN, whole hole": 0.16, "r²SCAN, half a hole": 0.15, "LAK, whole hole": 0.18}, {"r²SCAN, whole hole": 0.35, "r²SCAN, half a hole": 0.32, "LAK, whole hole": 0.35}, {"r²SCAN, whole hole": -0.2, "r²SCAN, half a hole": -0.25, "LAK, whole hole": -0.22}, {"note": "Its form leaves a lasting rearrangement of the film.", "r²SCAN, whole hole": -0.32, "LAK, whole hole": -0.34}, {"member": "cell 2, site 79, O 73 (Zn4)", "r²SCAN, whole hole": -0.22, "r²SCAN, half a hole": -0.26, "LAK, whole hole": -0.26}, {"r²SCAN, whole hole": -0.01, "r²SCAN, half a hole": -0.16, "LAK, whole hole": -0.01}, {"r²SCAN, half a hole": 0.03, "LAK, whole hole": 0.09}, {"note": "Its form lies over another that a wider search found at its site.", "r²SCAN, whole hole": -0.3, "r²SCAN, half a hole": -0.34, "LAK, whole hole": -0.29}, {"member": "cell 3, site 78, O 82 (In2Zn2)", "r²SCAN, whole hole": -0.52, "r²SCAN, half a hole": -0.64, "LAK, whole hole": -0.54}, {"member": "cell 3, site 88, O 126 (Zn4)", "note": "Its form leaves a lasting rearrangement of the film. Its form lies over another that a wider search found at its site.", "r²SCAN, whole hole": -0.25, "r²SCAN, half a hole": -0.31, "LAK, whole hole": -0.26}, {"member": "cell 3, site 88, from a later search, O 126 (Zn4)", "r²SCAN, whole hole": -0.16, "r²SCAN, half a hole": -0.17, "LAK, whole hole": -0.18}, {"r²SCAN, whole hole": -0.02, "r²SCAN, half a hole": -0.03, "LAK, whole hole": -0.01}, {"r²SCAN, whole hole": -0.28, "r²SCAN, half a hole": -0.34, "LAK, whole hole": -0.32}, {"r²SCAN, whole hole": -0.19, "r²SCAN, half a hole": -0.32, "LAK, whole hole": -0.2}, {"member": "cell 4, site 79, O 109 (Zn4)", "note": "Its form leaves a lasting rearrangement of the film.", "r²SCAN, whole hole": 0.19, "r²SCAN, half a hole": 0.17, "LAK, whole hole": 0.18}, {"member": "cell 5, site 104, O 114 (In2Zn2)", "r²SCAN, whole hole": -0.31, "r²SCAN, half a hole": -0.32, "LAK, whole hole": -0.32}, {"r²SCAN, whole hole": -0.1, "r²SCAN, half a hole": -0.14, "LAK, whole hole": -0.15}, {"member": "cell 5, site 81, O 74 (Zn5)", "note": "Its form leaves a lasting rearrangement of the film.", "r²SCAN, whole hole": -0.78, "r²SCAN, half a hole": -0.81, "LAK, whole hole": -0.8}, {"member": "cell 5, site 98, O 100 (InZn3)", "note": "Its form leaves a lasting rearrangement of the film.", "r²SCAN, whole hole": 0.25, "r²SCAN, half a hole": 0.19, "LAK, whole hole": 0.21}, {"member": "cell 6, site 103, O 127 (InZn3)", "r²SCAN, whole hole": 0.01, "r²SCAN, half a hole": 0.01, "LAK, whole hole": 0.0}, {"note": "Its form leaves a lasting rearrangement of the film.", "r²SCAN, half a hole": -0.4, "LAK, whole hole": -0.4}, {"note": "Its form relaxes to another structure in HSE06.", "r²SCAN, whole hole": -0.01, "r²SCAN, half a hole": 0.02, "LAK, whole hole": -0.01}, {"note": "Its form leaves a lasting rearrangement of the film.", "r²SCAN, whole hole": -0.23, "LAK, whole hole": -0.26}]}]}